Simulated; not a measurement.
{"formula": "Cd2Sn2SbP3", "space_group": "C2", "property": "point defect", "of": {"defect": "In on Cd's site"}, "method": {"name": "HSE06 supercell at one k-point, with the atoms held where r²SCAN+rVV10 left them after a search in PBEsol, and corrected for its size", "program": "VASP 6.6.1, with our DFT code for the band gap and the permittivities, and pydefect 0.10.1 for the correction"}, "notes": ["Charges from +1 to −1 were calculated, in a supercell of 48 atoms whose images lie 11.3 Å apart. There, at one mean-value k-point, away from Γ, VASP relaxed twelve defect structures with PBEsol, and then, with r²SCAN+rVV10, the best at each charge that the defect held. A relaxation stops, often at its first step in the second functional, once it is predicted to gain under 4 meV more in the first or 8 meV in the second, and that gain is counted. One that runs out of steps may have up to 50 meV left. The size correction (after Kumagai and Oba) uses a static permittivity of 13.3 to 14.7 by axis, from our DFT code's perturbation theory with r²SCAN. That functional gives this crystal a direct gap of only 0.48 eV, so the permittivity is a rough one, from a coarse k-mesh that avoids the points of high symmetry.", "Only the nearest neighbours are listed, so longer bonds may be left out.", "A shallow level's depth isn't the hybrid's own, since the model takes its mass and permittivity from the study in r²SCAN."], "caution": "Some of these results are doubtful; see the notes after them.", "structure": {"cell": {"a": 13.273, "b": 6.029, "c": 6.097, "beta": 116.65}, "sites": [["Cd", "4c", 0.1358, 0, 0.8632], ["Sn", "4c", 0.1286, 0.5332, 0.3909], ["Sb", "2a", 0, 0.2603, 0], ["P", "2b", 0, 0.7672, 0.5], ["P", "4c", 0.2505, 0.2739, 0.7393]], "relaxed_in": "r²SCAN+rVV10", "starting_structure": "a calculated one from the Open Quantum Materials Database"}, "values": {"host_band_gap_eV": 0.8, "stable_charges": [1, 0], "transition_levels": [{"charges": "+1/0", "above_valence_band_eV": 0.8, "below_conduction_band_eV": 0.0, "kind": "shallow donor"}]}, "ground_state": {"method": "r²SCAN+rVV10", "program": "our DFT code", "energy_above_hull_meV_per_atom": 25, "magnetic_order": "none"}, "notes_on_the_results": {"notes": ["VASP then ran HSE06 on two of the defect's structures and on the perfect cell, with the atoms held. Those are the states that were stable in r²SCAN or might become so, and the hybrid hasn't tested any other charge. The valence-band top is the perfect cell's highest level, moved by r²SCAN's step from its k-point to the true top, and the gap of 0.8 eV is HSE06's by our DFT code. These values leave out spin–orbit coupling, which narrows the ground state's gap by 0.05 eV.", "As the Fermi level rises through the gap, the defect's charge goes from +1 to 0. (+1/0) is shallow: no deeper state of its electron was found, and a hydrogen-like model with a calculated band mass of 0.081 free-electron masses binds it by under 0.01 eV. No negative state was found to be stable in the gap.", "Counting from the valence-band top, the study from r²SCAN+rVV10's energies, in the same gap, has (+1/0) shallow, under 0.01 eV from the conduction-band bottom by a hydrogen-like model.", "At a charge of +1, it has 3 P at 2.56 to 2.60 Å and 1 Sb at 2.78 Å, where Cd had 3 P at 2.56 to 2.59 Å and 1 Sb at 2.78 Å.", "In HSE06 some of the charge is in a band at a charge of 0, so that state is left out.", "These further numbers aren't settled. A state at a charge of 0 isn't counted, since some of the charge is in a band. If it is counted, then by HSE06's own states, at +1 and 0, (+1/0) lies 0.70 eV inside the conduction band. The energy of so spread an electron depends on the cell. At its one k-point, the perfect crystal's lowest empty level lies 1.03 eV above the conduction-band bottom, and the electron gains up to 0.10 eV by exchange with itself.", "The remaining notes are on the crystal's structure and ground state.", "In r²SCAN+rVV10, a gap as narrow as this crystal's is often half the real one, or less."], "on_the_method": {"known_error": "Twenty donors' levels were 0.13 eV from measured ones on average, but the eight deeper than 0.1 eV were 0.3 off and the worst 1.2."}}, "run_times": {"this_property": ["Our DFT code, r²SCAN single point, 2 runs (8 atoms): 21 s (50 k-points) and 29 s (200 k-points) on 4 vCPUs.", "Our DFT code, r²SCAN single point with band energies, 2 runs (8 atoms, 120 k-points): 11 s (bands at 5 k-points) and 71 s (bands at 180 k-points) on 4 vCPUs.", "Our DFT code, HSE06 single point with band energies (8 atoms, 75 k-points, bands at 1 k-point): 83 s on 16 vCPUs (AMD EPYC).", "Our DFT code, r²SCAN single point with band energies (8 atoms, 5×5×5 k-mesh, bands at 4 k-points): 10 s on 4 vCPUs (AMD EPYC 9R45).", "Our DFT code, r²SCAN DFPT permittivity and Born charges with their ground state (8 atoms, 48 k-points): 8.2 min on 4 vCPUs (Intel Xeon Platinum 8488C).", "Our DFT code, r²SCAN DFPT Γ-point phonons with their ground state (8 atoms, 48 k-points): 40 min on 4 vCPUs (Intel Xeon 6975P-C).", "pydefect, finite-size charge corrections, 15 runs: 2 s each on 4 vCPUs, summing to 30 s.", "Its runs, timed or not, include those on the perfect crystal, and the semilocal search for the defect's structures."]}}